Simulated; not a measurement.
{"formula": "K3OsH7", "space_group": "Fmm2", "property": "effective masses", "method": {"name": "r²SCAN without spin–orbit coupling or phonons, as the bare bands' conductivity masses, averaged over each edge's carriers at 300 K", "program": "The DFT code and BoltzTraP2 26.3.1"}, "notes": ["A carrier's mass is the harmonic mean over directions.", "The distance to the next band is the least at one k-point, among the states within 0.1 eV of the edge.", "Spin–orbit coupling on its heavy atoms can change the masses markedly.", "Coordinates of k are in the reciprocal axes of the conventional cell.", "The remaining notes are on the crystal's structure and ground state.", "The gap in r²SCAN is typically 20 to 30% too narrow, by our tests.", "With spin–orbit coupling a gap in r²SCAN is usually too narrow, so it needn't be nearer the real one than the gap without."], "caution": "Some of these results are doubtful; see the notes after them.", "values": {"electron_mass_mₑ": 0.76, "electron_masses_by_direction_mₑ": {"along b": 0.51, "along c": 0.96, "along a": 1.1}, "electron_density_of_states_mass_mₑ": 0.83, "effective_density_of_conduction_states_at_300_K_per_cm3": 1.9e+19, "conduction_bottom_at": "zone-boundary point k = (0, 1, 0)", "distance_to_the_next_conduction_band_eV": 0.38, "hole_mass_mₑ": 16, "hole_masses_by_direction_mₑ": {"along b": 8.3, "along c": 29, "along a": 34}, "hole_density_of_states_mass_mₑ": 22, "effective_density_of_valence_states_at_300_K_per_cm3": 2.5e+21, "valence_top_at": "zone-boundary point k = (0, 0, 1)", "distance_to_the_next_valence_band_eV": 0.0}, "structure": {"cell": {"a": 8.327, "b": 8.837, "c": 8.149}, "sites": [["K", "4a", 0, 0, 0], ["K", "8b", 0.25, 0.25, 0.2358], ["Os", "4a", 0, 0, 0.4804], ["H", "4a", 0, 0, 0.6873], ["H", "8c", 0, 0.1955, 0.4808], ["H", "8d", 0.1141, 0, 0.3138], ["H", "8d", 0.193, 0, 0.5388]], "relaxed_in": "r²SCAN", "starting_structure": "a calculated one from the Alexandria database"}, "ground_state": {"method": "r²SCAN", "program": "dft", "energy_above_hull_meV_per_atom": 8, "magnetic_order": "none"}, "notes_on_the_results": {"notes": ["The remaining notes are on the crystal's structure and ground state.", "The crystal lies 8 meV per atom above another structure of this formula, one built by analogy with a form of Na₃OsH₇, in space group P4_2/mnm."], "on_the_method": {"known_error": "We have no test on bands as narrow as its holes', whose masses depend strongly on the functional, and whose real carriers often hop as small polarons."}}, "run_times": {"this_property": ["r²SCAN single point with band energies, 2 runs (11 atoms, 4×4×4 k-mesh): 6 s (bands at 9 k-points) and 14 s (bands at 64 k-points) on 4 vCPUs (AMD EPYC).", "r²SCAN single point with band energies, 4 runs (11 atoms, 4×4×4 k-mesh): from 6 s (bands at 264 k-points) to 10 s (bands at 320 k-points) on 16 vCPUs (AMD EPYC), summing to 30 s.", "BoltzTraP2, band interpolation and Boltzmann transport (11 atoms, 4 bands, 565 irreducible k-points): 25 s on 4 vCPUs (Intel Xeon).", "Together these used 11 vCPU-minutes."]}}